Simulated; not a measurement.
{"formula": "K3HoY2Se6", "space_group": "C2/m", "property": "refractive index and optical absorption", "method": {"name": "r²SCAN+rVV10 by independent particles, moved to HSE06's gap, without excitons, local fields, phonons or spin–orbit coupling", "program": "our DFT code", "known_error": "We have no test with 4f electrons held in the core, and in our tests on 54 other crystals with direct gaps over 1.2 eV, it missed the refractive index measured below the gap by 3% on average."}, "notes": ["The 4f electrons of Ho are held in the core, so every transition from or to them is missing, and the real crystal can absorb light below these onsets.", "The onsets share the error of HSE06's gap. In our tests on six semiconductors with 4f electrons in the core, HSE06's gap was narrower than the measured one, mostly an edge of absorption, by 0.35 eV on average and by up to 0.6.", "Coordinates of k are in the reciprocal axes of the conventional cell.", "The remaining notes are on the crystal's structure and ground state.", "Ho is calculated as trivalent, with its 4f electrons held in the core, so their moment and levels are left out. Its PAW file is pslibrary's, regenerated with an added f projector that was set by agreement with VASP.", "The gap in r²SCAN+rVV10 is usually too narrow, but the 4f levels that are left out, above all Pr's and Tb's, can really lie inside a wide gap, and make the real one narrower still."], "structure": {"cell": {"a": 7.218, "b": 12.503, "c": 7.927, "beta": 107.67}, "sites": [["K", "2a", 0, 0, 0], ["K", "4g", 0, 0.333, 0], ["Ho", "2d", 0, 0.5, 0.5], ["Y", "4h", 0, 0.1666, 0.5], ["Se", "4i", 0.2377, 0, 0.7077], ["Se", "8j", 0.235, 0.3342, 0.7075]], "relaxed_in": "r²SCAN+rVV10", "starting_structure": "a calculated one from the Alexandria database"}, "values": {"refractive_index_at_long_wavelengths": 2.26, "electronic_permittivity": 5.13, "refractive_index_at_589_nm": 2.4, "refractive_index_at_589_nm_by_polarisation": {"perpendicular to the ab plane": 2.29, "along a": 2.45, "along b": 2.45}, "birefringence_at_long_wavelengths": 0.115, "birefringence_at_589_nm": 0.158, "abbe_number": 12, "onset_of_direct_absorption_at_1_per_μm_eV": 3.6, "onset_above_band_gap_eV": 0.85, "onset_of_direct_absorption_at_10_per_μm_eV": 3.68, "direct_absorption_at_589_nm_per_μm": 0, "efficiency_of_an_ideal_solar_cell_0.5_μm_thick_by_direct_absorption_percent": 0.7}, "ground_state": {"method": "r²SCAN+rVV10", "program": "our DFT code", "energy_above_hull_meV_per_atom": 0, "magnetic_order_without_4f_moments": "none"}, "notes_on_the_results": {"notes": ["Every transition is moved up by 0.52 eV, which makes the least direct gap 3.29 eV, as in HSE06. The band gap in HSE06 is 2.75 eV, and without phonons nothing is absorbed between the two.", "The transition across r²SCAN+rVV10's least direct gap, at a point near k = (0, 0.85, 0), is forbidden or nearly so: its Kane energy 2|p|²/m is under 0.01 eV. The first transition at that point whose mean Kane energy is 1 eV or more lies 0.49 eV higher.", "Direct absorption that is under 1 per μm, but can still matter in a thick piece, begins at the least direct gap of 3.29 eV.", "The polarisations' onsets lie close together: their spread, from where one reaches 1 per μm to where all do, is 0.05 eV.", "Up to 10 eV, the mean ε₂, smoothed by 0.1 eV, has peaks of 9.3 at 4.1 eV, 7.9 at 6.5 eV and 8.0 at 7.6 eV.", "Sunlight (AM1.5G) offers 3.5 mA/cm² above the band gap of 2.75 eV, of which a film 500 nm thick on a mirror, with no reflection at its front, absorbs 0.3 by direct transitions. With only the radiative loss of a perfect absorber with that gap, a film's efficiency would be 0.7%. With so indirect a gap a real film also absorbs with a phonon's help, as silicon does, and could be far more efficient."]}, "run_times": {"this_property": ["Our DFT code, HSE06 single point with band energies (12 atoms, 30 k-points, bands at 6 k-points): 2.0 min on 16 vCPUs (AMD EPYC).", "Our DFT code, r²SCAN+rVV10 single point with independent-particle optics (12 atoms, 60 k-points, 30-point k-mesh for the optics, 154 bands, k·p interpolation between the k-points): 5.6 min on 4 vCPUs (Intel Xeon).", "Our DFT code, r²SCAN+rVV10 single point with independent-particle optics (12 atoms, 60 k-points, 1 k-point for the optics, 41 empty bands): 73 s on 4 vCPUs (Intel Xeon).", "Together these used 60 vCPU-minutes."]}}